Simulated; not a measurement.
{"formula": "Co5O8", "space_group": "C2", "property": "effective masses", "method": {"name": "r²SCAN+U without spin–orbit coupling or phonons, as the bare bands' conductivity masses, averaged over each edge's carriers at 300 K", "program": "The DFT code and BoltzTraP2 26.3.1"}, "notes": ["A carrier's mass is the harmonic mean over directions.", "The distance to the next band is the least at one k-point, among the states within 0.1 eV of the edge.", "The moments are held in their order, which a real crystal may have lost at 300 K. Another order, even of nearly the same energy, can halve or double a heavy mass.", "These masses can depend strongly on the U, and with the same U two codes differed by a quarter in one of our tests. Real carriers in such a crystal may hop as small polarons, which are left out.", "The remaining notes are on the crystal's structure and ground state.", "In our tests on oxides, the gap in r²SCAN with a U missed measured ones by 0.5 eV on average, and was about as often too wide as too narrow.", "r²SCAN+U can choose the wrong magnetic order, or give one to a crystal that really has none.", "With a U, an order of the d orbitals can distort a crystal far more than it really does."], "caution": "Some of these results are doubtful; see the notes after them.", "structure": {"cell": {"a": 7.953, "b": 7.945, "c": 5.691, "beta": 134.31}, "sites": [["Co", "2a", 0, 0, 0], ["Co", "4c", 0.0007, 0.3803, 0.2468], ["Co", "4c", 0.2453, 0.625, 0.2454], ["O", "4c", 0.0001, 0.6181, 0.2165], ["O", "4c", 0.0007, 0.1388, 0.2792], ["O", "4c", 0.2214, 0.3629, 0.7165], ["O", "4c", 0.2207, 0.3958, 0.2125]], "relaxed_in": "r²SCAN+U (U = 2.3 eV on Co)", "starting_structure": "a calculated one from the Materials Project"}, "values": {"electron_mass_mₑ": 3.7, "electron_masses_by_direction_mₑ": {"along b": 2.5, "along a": 2.8, "normal to the ab plane": 15}, "electron_density_of_states_mass_mₑ": 4.3, "effective_density_of_conduction_states_at_300_K_per_cm3": 2.2e+20, "distance_to_the_next_conduction_band_of_its_spin_eV": 0.09, "hole_mass_mₑ": 6.1, "hole_masses_by_direction_mₑ": {"along b": 4.7, "at 12° from the normal to the bc plane": 7.0, "at 12° from c": 7.5}, "hole_density_of_states_mass_mₑ": 13, "effective_density_of_valence_states_at_300_K_per_cm3": 1.2e+21, "distance_to_the_next_valence_band_of_its_spin_eV": 0.01}, "ground_state": {"method": "r²SCAN+U", "program": "dft", "energy_above_hull_meV_per_atom": 98, "magnetic_order": "antiferromagnetic"}, "notes_on_the_results": {"notes": ["The magnetic cell is twice as large as the crystal's primitive cell. That folds the bands, so the next band can be the same one, brought from another wavevector.", "The remaining notes are on the crystal's structure and ground state.", "The crystal's relaxation began in space group F-43m with 13 atoms in the primitive cell, and didn't keep that symmetry."], "on_the_method": {"known_error": "We have no test on magnets or on bands as narrow as its electrons' and holes', whose masses depend strongly on the functional and the U, and whose real carriers often hop as small polarons."}}, "run_times": {"this_property": ["r²SCAN+U single point with band energies, 5 runs (26 atoms, 150 k-points, spin-polarised): from 28 s (bands at 57 k-points) to 2.8 min (bands at 320 k-points) on 16 vCPUs, summing to 9.7 min.", "BoltzTraP2, band interpolation and Boltzmann transport (26 atoms, 26 bands, 582 irreducible k-points): 12 s on 4 vCPUs (AMD EPYC).", "Together these used 2.6 vCPU-hours."]}}